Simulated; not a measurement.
{"formula": "Cu2O2F", "space_group": "C2/c", "property": "lattice thermal conductivity", "of": {"temperature_K": 300}, "method": {"name": "harmonic phonons by finite displacements in r²SCAN", "program": "Our DFT code for the forces and phonopy 4.13 for the interpolation, with our own scripts for the force constants and sums", "known_error": "In our tests of r²SCAN, 11 of 136 crystals with a measured structure had an imaginary mode, and in 7 crystals whose lowest mode was at 20i to 73i cm⁻¹, VASP's lay within 9 cm⁻¹ of it."}, "notes": ["The electrons are smeared by 0.15 eV, which weakens any anomaly that comes from the Fermi surface.", "The k-points can move a metal's low modes far: in our tests a denser mesh raised one by half in one metal, and made a large imaginary one real in another.", "The spectrum is that of this magnetic state, and weak moments that the real metal lacks could hide an instability.", "The remaining notes are on the crystal's structure and ground state.", "Without a U, r²SCAN can turn an insulating oxide or halide with moments into a metal.", "r²SCAN can give a metal moments that are too large, or that the real one lacks, and can choose the wrong order."], "caution": "Some of these results are doubtful; see the notes after them.", "structure": {"cell": {"a": 9.652, "b": 4.649, "c": 6.629, "beta": 132.15}, "sites": [["Cu", "8f", 0.1764, 0.0078, 0.0269], ["O", "8f", 0.1754, 0.177, 0.7707], ["F", "4e", 0, 0.2657, 0.25]], "relaxed_in": "r²SCAN", "starting_structure": "a calculated one from the Alexandria database"}, "values": {"conductivity_W_per_m_K": null}, "ground_state": {"method": "r²SCAN", "program": "our DFT code", "energy_above_hull_meV_per_atom": 89, "magnetic_order": "antiferromagnetic"}, "notes_on_the_results": {"notes": ["No conductivity was calculated, since the Boltzmann equation needs every phonon to be real.", "The imaginary modes weren't calculated again with more k-points, although too few can make one where the bands are steep.", "There are imaginary modes at 3 of the 6 wavevectors that were calculated. The lowest calculated mode is 344i cm⁻¹ at Γ. It has 59% of its kinetic energy on O and 36% on F. So in r²SCAN the crystal would distort at 0 K, but that functional can invent such a mode in a magnetic metal. In our test it gave a stable ferromagnet (hcp Co) a mode of about 250i cm⁻¹ in two codes, where PBEsol has a real one at 266 cm⁻¹."]}, "run_times": {"this_property": ["Our DFT code, r²SCAN single point, 73 runs (spin-polarised): from 31 s (10 atoms, 600 k-points) to 5.2 min (20 atoms, 300 k-points) on 16 vCPUs, summing to 1.9 h.", "phonopy, phonon spectrum and thermal properties from given force constants (10 atoms): 3 s on 4 vCPUs (AMD EPYC).", "phonopy, phonon density of states from given force constants (10 atoms): 2 s on 4 vCPUs (AMD EPYC).", "Together these used 30 vCPU-hours."]}}